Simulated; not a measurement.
{"formula": "Mo2SeS3", "space_group": "P3m1", "property": "point defect", "of": {"defect": "Se on S's site", "site": ["S", "1b", "1/3", "2/3", 0.1228]}, "method": {"name": "HSE06 supercell at one k-point, with the atoms held where r²SCAN+rVV10 left them after a search in PBEsol, and corrected for its size", "program": "VASP 6.6.1, with our DFT code for the band gap and the permittivities, and pydefect 0.10.1 for the correction", "known_error": "This sort of defect wasn't checked systematically, but donors' levels deeper than 0.1 eV were 0.3 eV from measured ones on average, and anion vacancies' 0.5 eV."}, "notes": ["Charges from +2 to −2 were calculated, in a supercell of 54 atoms whose images lie 9.6 Å apart. There, at one mean-value k-point, away from Γ, VASP relaxed 15 defect structures with PBEsol, and then, with r²SCAN+rVV10, the best at each charge that the defect held. A relaxation stops, often at its first step in the second functional, once it is predicted to gain under 4 meV more in the first or 8 meV in the second, and that gain is counted. One that runs out of steps may have up to 50 meV left. The size correction (after Kumagai and Oba) uses a static permittivity of 6.1 to 15.4 by axis. Of three sites it is on the one that is lowest at a charge of 0, by 0.03 and 0.05 eV in PBEsol. Its other charges were started only there, and on another site its levels may differ.", "An electron that might trap itself beside it wasn't sought. Only the nearest neighbours are listed, so longer bonds may be left out."], "caution": "The crystal's structure or ground state is in some doubt; see the notes after the results.", "values": {"host_band_gap_eV": 1.17, "stable_charges": [0], "transition_levels": []}, "structure": {"cell": {"a": 3.205, "c": 12.595}, "sites": [["Mo", "1a", 0, 0, 0], ["Mo", "1b", "1/3", "2/3", 0.4899], ["Se", "1a", 0, 0, 0.6252], ["S", "1a", 0, 0, 0.3682], ["S", "1b", "1/3", "2/3", 0.1228], ["S", "1b", "1/3", "2/3", 0.8773]], "relaxed_in": "r²SCAN+rVV10", "starting_structure": "a calculated one from the Materials Project"}, "ground_state": {"method": "r²SCAN+rVV10", "program": "our DFT code", "energy_above_hull_meV_per_atom": 7, "magnetic_order": "none"}, "notes_on_the_results": {"notes": ["VASP then ran HSE06 on two of the defect's structures and on the perfect cell, with the atoms held. Those are the states that were stable in r²SCAN or might become so, and the hybrid hasn't tested any other charge. The valence-band top is the perfect cell's highest level, moved by r²SCAN's step from its k-point to the true top, and the gap of 1.2 eV is HSE06's by our DFT code.", "The defect is neutral at every Fermi level, with no level found in the gap. No positive state was found to be stable in the gap. No negative state was found to be stable in the gap.", "Counting from the valence-band top, the study from r²SCAN+rVV10's energies, in the same gap, has no level in the gap.", "At a charge of 0, it has 3 Mo at 2.53 Å, where S had 3 Mo at 2.41 Å.", "The remaining notes are on the crystal's structure and ground state.", "An estimate puts this formula's other structure higher. It rests on a stored DFT result in our DFT code's r²SCAN, shifted by a fit to the scale of our DFT code's r²SCAN+rVV10. Only the shift depends on a structure that a learned potential relaxed.", "At its size, the gap in r²SCAN+rVV10 is typically 20 to 40% too narrow, by our tests, and can be under half the real one."]}, "run_times": {"this_property": ["Our DFT code, r²SCAN single point, 2 runs (6 atoms): 5 s (98 k-points) and 9 s (432 k-points) on 4 vCPUs (Intel Xeon).", "Our DFT code, r²SCAN single point with band energies, 3 runs (6 atoms, 225 k-points): from 6 s (bands at 4 k-points) to 17 s (bands at 179 k-points) on 4 vCPUs, summing to 31 s.", "Our DFT code, HSE06 single point with band energies (6 atoms, 225 k-points, bands at 2 k-points): 55 s on 16 vCPUs (AMD EPYC).", "Our DFT code, HSE06 single point (6 atoms, 225 k-points): 40 s on 16 vCPUs (AMD EPYC).", "Our DFT code, r²SCAN DFPT Γ-point phonons, permittivity and Born charges with their ground state (6 atoms, 225 k-points, 225-point k-mesh for the density and further k-points of its own for the field's response): 19 s on 16 vCPUs (AMD EPYC).", "pydefect, finite-size charge corrections, 14 runs: 2 to 3 s each on 4 vCPUs (AMD EPYC), summing to 29 s.", "Its runs, timed or not, include those on the perfect crystal, and the semilocal search for the defect's structures."]}}